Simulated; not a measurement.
{"formula": "PtCu7Zn4", "space_group": "P-1", "property": "plasma frequency and Fermi velocity", "method": {"name": "r²SCAN", "program": "The DFT code and BoltzTraP2 26.3.1", "known_error": "In our tests on 28 metals, its plasma frequencies missed the measured ones by 13% in the median and were mostly too high, most of all in the magnets Fe and FeSn, at 1.7 and 2.6 times the measured."}, "notes": ["BoltzTraP2 interpolated the bands from 5714 irreducible k-points. The sums over the Fermi surface are at 300 K, without spin–orbit coupling. The plasma frequency is Drude's, unscreened. All electrons are taken to have one mean free path λ, which isn't calculated. Correlations that make electrons heavier are left out."], "structure": {"cell": {"a": 4.515, "b": 5.217, "c": 6.887, "alpha": 101.2, "beta": 109.27, "gamma": 89.85}, "sites": [["Pt", "1a", 0, 0, 0], ["Cu", "1c", 0, 0.5, 0], ["Cu", "2i", 0.1713, 0.9138, 0.6641], ["Cu", "2i", 0.3346, 0.3377, 0.3375], ["Cu", "2i", 0.4986, 0.254, 0.0016], ["Zn", "2i", 0.1724, 0.4217, 0.6726], ["Zn", "2i", 0.3294, 0.8358, 0.3319]], "relaxed_in": "r²SCAN", "starting_structure": "a calculated one from the Alexandria database"}, "values": {"plasma_frequency_eV": 6.94, "rms_fermi_velocity_1e5_m_per_s": 8.72, "resistivity_times_mean_free_path_1e-16_ohm_m2": 9.33, "lowest_plasma_frequency_eV": 6.48, "highest_plasma_frequency_eV": 7.39, "resistivity_times_mean_free_path_along_best_axis_1e-16_ohm_m2": 8.46, "resistivity_times_mean_free_path_along_worst_axis_1e-16_ohm_m2": 10.1}, "ground_state": {"method": "r²SCAN", "program": "dft", "energy_above_hull_meV_per_atom": 52, "magnetic_order": "none"}, "notes_on_the_results": {"notes": ["The plasma frequency is 7.39 eV at 19° from the normal to the bc plane, 6.92 at 10° from [11−1] and 6.48 at 25° from the normal to the ac plane, with a root mean square of 6.94. On their own k-mesh, these sums have 0.30 states per eV and atom at the Fermi level.", "The resistivity times λ is 8.46 × 10⁻¹⁶ Ω m² at 10° from the normal to the bc plane, 9.56 at 20° from c and 10.1 at 20° from the normal to the ac plane, with a harmonic mean of 9.33."]}, "run_times": {"this_property": ["r²SCAN single point with band energies, 15 runs (12 atoms, 320 k-points): from 21 s to 54 s (both of those: bands at 816 k-points) on 16 vCPUs, summing to 8.8 min.", "BoltzTraP2, band interpolation and Boltzmann transport, 3 runs (12 atoms): from 11 s (6 bands, 272 irreducible k-points) to 26 s (7 bands, 2,042 irreducible k-points) on 4 vCPUs (Intel Xeon), summing to 51 s.", "BoltzTraP2, band interpolation and Boltzmann transport (12 atoms, 7 bands, 5,714 irreducible k-points): 1.8 min on 32 vCPUs (AMD EPYC).", "Together these used 3.4 vCPU-hours."]}}